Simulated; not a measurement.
{"property": "capture of carriers at a defect's level", "host": "α-quartz SiO₂", "formula": "SiO2", "space_group": "P3_221", "defect": "B on a site of Si next to C on a site of Si", "symbol": "B_Si–C_Si", "level": "(0/-1)", "method": "Every value is calculated by DFT, and not measured, in our plane-wave PAW DFT code. Each is under its method's name: the screened hybrid HSE06; DD-r²SCAN, which is r²SCAN with a share of 1/ε∞ = 0.417 of unscreened exact exchange; the middle-range hybrid HISS; or plain r²SCAN, whose gap is too narrow. The cell has 144 sites, on r²SCAN's lattice, with one mean-value k-point and smooth cutoffs centred on 510 eV (HSE06 and HISS) and 540 eV (DD-r²SCAN and r²SCAN). Each charge's start came from a search of many sites, shapes and spins in r²SCAN and HSE06, on an earlier build. HSE06 relaxed those starts. To find two states that a downhill path joins, one charge's structure is then given the other charge and relaxed. Each method relaxed both states at those spins, and followed each along the line through the minima, with closed shells kept unpolarised. Lower electronic states were searched for at both minima's structures, and not at the other points. The points take a looser SCF tolerance than the default, which moved a test's energy by under 0.2 meV. Where the carrier leaves its orbital on the defect, the difference of the two curves is extended as a straight line. Levels have Kumagai and Oba's correction (Phys. Rev. B 89, 195205), and count from that method's own band edges. The ions beyond the cell are added, as a second vibration that a point charge displaces, to the relaxation energies, Huang–Rhys factors, light, barriers and cross-sections. Cross-sections follow Alkauskas, Yan and Van de Walle (Phys. Rev. B 90, 075202), on each method's anharmonic curves. All take HSE06's electron–phonon coupling with the bands within 26 meV of the edge, uncorrected for the cell's charge, and a point charge's Sommerfeld factor at HSE06's harmonic mean mass. That analysis is by our own code. There is no spin–orbit coupling, dispersion term, vibrational entropy or narrowing of the gap by vibrations.", "lab_check": {"result": "This kind missed most of the marks that were set before it was compared with measurements. Only its levels passed. The figures are HSE06's, mostly for Si, Ge and GaN, and no gate oxide or silicon nitride was checked.", "levels": "Passed in HSE06 and DD-r²SCAN, and missed in the other two. 55 of 57 were found, and missed by 0.13 eV on average (10% of the gap), and by up to 0.67. DD-r²SCAN's missed by 0.13, HISS's by 0.18 and r²SCAN's by 0.28. Differences within a host missed by 0.14 eV, which is 90% of their mean size, though those over 0.2 eV had the right sign in 93% of pairs. The only three in oxides (Ga₂O₃ and ZnO) were all about 0.4 eV too shallow (34 to 71% of their depth). HSE06's gaps of GaN and AlN are 8% too narrow, and the other hybrids' 5 to 16% too wide. Oxides' gaps may be further off.", "relaxation_energies": "Missed. 20 were too large by 0.17 eV on average (53% of the measured mean), as an offset and not a factor, and the other hybrids' were larger still. In GaN about 0.07 eV of that comes from how the measured ones are defined. Changes within a host were good to 28%, and those over 0.1 eV had the right sign in 96% of pairs. Ten phonon energies were 37% too low, largely as they leave out the ions beyond the cell.", "light": "Missed. All 16 energies were too low, by 0.45 eV on average (17%; DD-r²SCAN's missed by 12% and HISS's by 11%) and by up to 1.3 in ZnO, though changes over 0.2 eV within a host all had the right sign. Ten widths in GaN were within 11% on average, but their order was unreliable.", "cross_sections": "Missed badly. 30 of 44 got a value. The 16 that release under three times their relaxation energy were off by a median factor of 10, and by up to 10⁵. The other 14 were off by a median factor of about 6,000, and by up to 10¹⁰ or more, nearly all too low, as were all 7 at attractive centres.", "barriers": "Missed. The cross-sections' own had a value for only 11, which missed by 0.02 eV on average, or as much as their size. Of the 16 classical barriers on the curves, 8 were under 0.1 eV, and the rest were 0.12 to 2.3 eV. So a high barrier or a small cross-section here doesn't show that the real capture is slow."}, "known_error": "A random sample, of 69 levels of 25 defects, was repeated in HSE06 in a cell about twice as large, at one k-point. In gaps over 2 eV the levels moved by 0.3% of the gap on average, the relaxation energies by 1.5% of their mean and the barriers by 5% of theirs. In narrower gaps those were 1.3%, 7% and 27%, the last mostly in a few cases. Cross-sections typically moved under twofold, but at worst by over 10⁵ (in Ge). By the later, fuller set of those repeats, about one in nine distances between the minima, and one in seven Huang–Rhys factors, moved by 10% or more. Searching 26 crossings in all coordinates changed their barriers by about 20% of their mean, and lowered 5 by over 0.1 eV. In a small cell, VASP's HSE06 repeated 172 sums of the two relaxation energies to 0.3% of their mean in the wider gaps, and to 0.5% in the narrower. In one more it ended in another electronic state, and was 55% higher. A barrier that rests on an extended curve is rough. Searching 61 defects again, with three times the random moves, found a lower state at 7 of their 183 stable charges (4%).", "definitions": "Q is the mass-weighted distance along the straight line from the higher charge's minimum (x = 0) to the lower's (x = 1). A charge's relaxation energy is its energy at the other's structure above its own minimum. Its phonon energy is from the cell's curvature along Q about that minimum, and its Huang–Rhys factor counts the phonons in its relaxation. A barrier on the curves is the least classical energy at which the two states meet, with the carrier at its band's edge. Tunnelling or a crossing off the line can make a real activation energy far lower, and a repulsive centre's field adds to it. Marcus's is (released − λ)²/4λ, for the mean relaxation energy λ, where the two are within twofold. A capture is inverted if it releases more than the final charge's relaxation energy. Light's energies are vertical ones, between the level and that band's edge. They're given where they lie in the gap and both charges keep the carrier on the defect, and don't show that it glows. A width is at half height, for a Gaussian. It takes one vibration along the line for all those in the cell, and so is narrower than they would give wherever soft and stiff ones both take part. A cross-section is for direct capture by many phonons alone, into one final structure, and is the coefficient over √(3kT/m), with the density-of-states mass. It leaves out capture through excited or hydrogen-like states, other vibrations, Auger capture and light, so a real one can be far larger. The carrier is taken to be in its band, though many oxides trap holes by themselves. A host's atom between the sites, with an empty site beside it, has sometimes just swung aside by about 1 Å, with its bonds whole. A small v is a vacancy.", "notes_with_values_in_HSE06_unless_they_name_another_method": ["Some of these results are doubtful; see the notes after them."], "band_gap_eV": {"HSE06": 7.82, "DD-r²SCAN": 10.58, "HISS": 8.97, "r²SCAN": 6.61}, "level_above_valence_band_eV": {"HSE06": 3.45, "DD-r²SCAN": 5.43, "HISS": 4.23, "r²SCAN": 2.52}, "distance_between_the_minima_u½Å": {"HSE06": 1.96, "DD-r²SCAN": 1.96, "HISS": 1.96, "r²SCAN": 1.97}, "longest_move_of_an_atom_Å": {"HSE06": 0.23, "DD-r²SCAN": 0.23, "HISS": 0.23, "r²SCAN": 0.23}, "part_of_each_relaxation_energy_from_ions_beyond_the_cell_eV": 0.33, "states": [{"charge": 0, "net_spin_μB": 1, "structure_in_HSE06": "One B lies 0.60 Å from a 4-fold site of Si, with 3 O at 1.36 to 1.37 Å. One C lies 0.80 Å from a 4-fold site of Si, with 3 O at 1.19 to 1.34 Å. Those two atoms are 3.81 Å apart.", "relaxation_energy_eV": {"HSE06": 1.31, "DD-r²SCAN": 1.39, "HISS": 1.39, "r²SCAN": 1.19}, "phonon_energy_meV": {"HSE06": 44, "DD-r²SCAN": 46, "HISS": 46, "r²SCAN": 43}, "Huang_Rhys_factor": {"HSE06": 25.0, "DD-r²SCAN": 26.0, "HISS": 26.0, "r²SCAN": 23.0}}, {"charge": -1, "net_spin_μB": 0, "structure_in_HSE06": "One B lies 0.58 Å from a 4-fold site of Si, with 3 O at 1.36 to 1.37 Å. One C lies 0.75 Å from a 4-fold site of Si, with 3 O at 1.19 to 1.35 Å. Those two atoms are 3.74 Å apart.", "relaxation_energy_eV": {"HSE06": 1.37, "DD-r²SCAN": 1.43, "HISS": 1.43, "r²SCAN": 1.32}, "phonon_energy_meV": {"HSE06": 50, "DD-r²SCAN": 51, "HISS": 51, "r²SCAN": 48}, "Huang_Rhys_factor": {"HSE06": 24.0, "DD-r²SCAN": 24.0, "HISS": 24.0, "r²SCAN": 23.0}}], "electron_capture": {"reaction": "B_Si–C_Si(0) + e⁻ → B_Si–C_Si(-1)", "centre": "neutral", "energy_released_eV": {"HSE06": 4.37, "DD-r²SCAN": 5.15, "HISS": 4.74, "r²SCAN": 4.08}, "Marcus's_barrier_eV": {"HSE06": 1.7, "DD-r²SCAN": 2.47, "HISS": 1.98, "r²SCAN": 1.59}, "emitted_light_eV": {"HSE06": 2.99, "DD-r²SCAN": 3.72, "HISS": 3.32, "r²SCAN": 2.77}, "its_width_at_0_K_eV": {"HSE06": 0.7, "DD-r²SCAN": 0.72, "HISS": 0.71, "r²SCAN": 0.69}, "absorbed_light_that_frees_the_carrier_eV": {"HSE06": 5.68, "DD-r²SCAN": 6.54, "HISS": 6.13, "r²SCAN": 5.28}, "doubts_on_the_cross_section": "In HSE06 the capture releases over three times its relaxation energy, where one vibration gives far too little, and other routes usually take over.", "direct_multiphonon_cross_section_at_300_K_cm²": {"HSE06": "under 1e-24", "DD-r²SCAN": "under 1e-24", "HISS": "under 1e-24", "r²SCAN": "under 1e-24"}, "in_HSE06": {"coupling_eV_per_u½Å": 0.0089, "coupling_taken_at": "B_Si–C_Si(-1)", "Sommerfeld_factor_at_300_K": 1.0}}, "hole_capture": {"reaction": "B_Si–C_Si(-1) + h⁺ → B_Si–C_Si(0)", "centre": "attractive", "energy_released_eV": {"HSE06": 3.45, "DD-r²SCAN": 5.43, "HISS": 4.23, "r²SCAN": 2.52}, "barrier_rests_on_an_extended_curve_in": "HSE06, DD-r²SCAN, HISS and r²SCAN", "barrier_on_the_curves_eV": {"DD-r²SCAN": "over 2.5"}, "Marcus's_barrier_eV": {"HSE06": 0.83, "DD-r²SCAN": "over 2.5", "HISS": 1.42, "r²SCAN": 0.32}, "emitted_light_eV": {"HSE06": 2.14, "DD-r²SCAN": 4.04, "HISS": 2.84, "r²SCAN": 1.33}, "its_width_at_0_K_eV": {"HSE06": 0.69, "DD-r²SCAN": 0.72, "HISS": 0.72, "r²SCAN": 0.63}, "absorbed_light_that_frees_the_carrier_eV": {"HSE06": 4.83, "DD-r²SCAN": 6.86, "HISS": 5.66, "r²SCAN": 3.84}, "doubts_on_the_cross_section": "With the coupling at B_Si–C_Si(-1) instead, HSE06 gives 7.3e-21 cm². An attractive centre often captures much faster through its hydrogen-like states.", "direct_multiphonon_cross_section_at_300_K_cm²": {"HSE06": 2.5e-18, "DD-r²SCAN": "under 1e-24", "HISS": 7.6e-22, "r²SCAN": 5.3e-15}, "in_HSE06": {"coupling_eV_per_u½Å": 0.12, "coupling_taken_at": "B_Si–C_Si(0)", "Sommerfeld_factor_at_300_K": 63.0, "coefficient_at_300_K_cm³_per_s": 1.4e-11, "cross_section_cm²": {"150 K": 1.6e-18, "450 K": 7.6e-18}, "its_activation_energy_near_300_K_eV": 0.05}}, "agreement_between_methods": {"the_level_lies": {"in the gap's lower half": "HSE06, HISS and r²SCAN", "in the gap's upper half": "DD-r²SCAN"}, "the_lower_barrier_on_the_curves_is": {"the hole's": "HSE06, HISS and r²SCAN", "the electron's": "DD-r²SCAN"}, "the_electron's_capture_is": {"inverted": "HSE06, DD-r²SCAN, HISS and r²SCAN"}, "the_hole's_capture_is": {"inverted": "HSE06, DD-r²SCAN, HISS and r²SCAN"}, "range_of_λ_among_the_hybrids_as_percent_of_its_mean": 5}, "atoms_in_HSE06": {"orbital_that_takes_the_carrier": "By Löwdin's projections at x = 0.5 and one k-point, which can make like atoms differ, it has 86% on O7 (mostly p), and 1% on the half of the atoms that is furthest from the defect.", "bonds_and_near_distances_that_change_most_Å_from_0_to_-1": ["Si1–O7 1.652 → 1.533", "Si1–O9 1.605 → 1.670", "Si1–O8 1.610 → 1.665", "Si1–O10 1.603 → 1.657", "O10–Si3 1.614 → 1.582", "O8–Si2 1.613 → 1.585"], "columns": "atom | place at x = 0, in Å from the defect's middle | move to x = 1, in Å | moments at x = 0 and 1, in μB | Bader charges likewise", "nearest_atoms": ["B1 | -0.35 1.20 1.44 | 0.00 -0.03 -0.02 | 0.00 0.00 | 2.46 2.46", "C1 | 0.35 -1.20 -1.44 | 0.01 0.00 0.05 | 0.00 0.00 | 2.40 2.41", "O1 | -0.17 -0.37 -0.75 | -0.03 0.04 -0.04 | 0.01 0.00 | -1.25 -1.26", "O4 | -0.79 2.11 0.53 | -0.01 -0.01 0.00 | 0.00 0.00 | -1.66 -1.66", "O7 | 1.81 -2.01 0.56 | -0.13 0.06 -0.08 | 0.88 0.00 | -0.85 -1.59", "Si1 | 2.22 -3.53 1.07 | -0.07 0.20 -0.08 | 0.05 0.00 | 3.33 3.30", "O8 | 2.23 -4.60 -0.13 | -0.02 0.04 0.00 | 0.00 0.00 | -1.67 -1.68", "O9 | 1.16 -3.99 2.18 | 0.07 -0.01 0.02 | 0.02 0.00 | -1.66 -1.68", "O10 | 3.69 -3.34 1.67 | -0.02 0.01 -0.04 | 0.02 0.00 | -1.67 -1.68", "Si2 | 3.13 -5.76 -0.80 | -0.03 0.06 0.04 | 0.00 0.00 | 3.35 3.35", "Si3 | 4.68 -3.78 2.86 | -0.06 0.01 -0.05 | 0.00 0.00 | 3.35 3.35"]}, "curves_in_HSE06": {"columns": "x | Q in u½Å | the cell's energy in eV above its own minimum, of B_Si–C_Si(0) | of B_Si–C_Si(-1). Brackets mark a point that the curve leaves out, as one charge's electrons are changing their state there or before it, and a dash one that wasn't obtained.", "points": ["-1.81 | -3.56 | 2.588 | 6.839", "-1.30 | -2.56 | 1.385 | 4.828", "-0.39 | -0.76 | 0.131 | 1.924", "0.00 | 0.00 | 0.000 | 1.042", "0.25 | 0.49 | 0.058 | 0.601", "0.50 | 0.98 | 0.237 | 0.273", "0.75 | 1.47 | 0.544 | 0.070", "1.00 | 1.96 | 0.981 | 0.000", "1.36 | 2.66 | 1.829 | 0.148", "1.71 | 3.36 | (2.904) | 0.608", "2.07 | 4.07 | (4.088) | 1.406", "2.45 | 4.80 | – | 2.604"]}, "host_crystal": {"primitive_cell_Å": ["4.9192 0.0000 0.0000", "-2.4596 4.2602 0.0000", "0.0000 0.0000 5.4160"], "supercell_matrix": [[-2, 1, 0], [-2, -3, 0], [2, 1, 2]], "nearest_image_Å": 13, "means_over_directions_in_r²SCAN": {"optical_permittivity": 2.4, "static_permittivity": 4.5, "mean_longitudinal_optical_phonon_meV": 124}, "masses_of_one_band_and_valley_in_HSE06": {"electron": {"density_of_states": 0.49, "harmonic_mean": 0.49}, "hole": {"density_of_states": 4.2, "harmonic_mean": 3.0}}}, "notes_on_the_results": {"notes_with_values_in_HSE06_unless_they_name_another_method": ["This B_Si–C_Si(-1) lies 0.39 eV above the lowest that was found at that charge, and so is metastable. The level between the two charges' lowest states is at 3.07 eV from the valence band's edge.", "In the search for starts this pair at -1 lay above its separated parts at every Fermi level, so there it isn't bound, and would last only while they can't move.", "A level that involves a strongly relaxed state can depend on the cell. "]}, "run_times": ["HSE06 relaxation and search for lower electronic states in our DFT code, 4 runs (144 atoms): 22 to 38 s each on one H100.", "HSE06 in our DFT code: both charges' relaxations, the points of both curves, and the searches for lower electronic states (144 atoms): 187 s on one H100.", "HSE06 relaxation of the perfect supercell, and band edges in the primitive cell, in our DFT code (144 atoms): 15 s on one H200.", "HSE06 electron–phonon couplings with the band edges in our DFT code (144 atoms): 124 s on one H100.", "DD-r²SCAN in our DFT code: both charges' relaxations, the points of both curves, and the searches for lower electronic states (144 atoms): 285 s on one H100.", "DD-r²SCAN relaxation of the perfect supercell, and band edges in the primitive cell, in our DFT code (144 atoms): 14 s on one H200.", "HISS in our DFT code: both charges' relaxations, the points of both curves, and the searches for lower electronic states (144 atoms): 325 s on one H100.", "HISS relaxation of the perfect supercell, and band edges in the primitive cell, in our DFT code (144 atoms): 24 s on one H200.", "r²SCAN in our DFT code: both charges' relaxations, the points of both curves, and the searches for lower electronic states (144 atoms): 769 s on 32 vCPUs (AMD EPYC 9755).", "r²SCAN relaxation of the perfect supercell, and band edges in the primitive cell, in our DFT code (144 atoms): 10 s on 32 vCPUs (AMD EPYC)."]}